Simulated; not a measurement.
{"formula": "Hg3GeTe2F6", "space_group": "C2/m", "property": "spin–orbit splittings at the band edges", "method": {"name": "r²SCAN with spin–orbit coupling", "program": "dft", "known_error": "In our tests on 11 semiconductors with no atom heavier than tellurium, r²SCAN's split-off energies were typically 5% under the measured ones (in Carrier and Wei, arXiv:cond-mat/0403409), while its gaps are usually too narrow, and its spin splittings have had only one test against measurement (Sakano et al., arXiv:1205.3005)."}, "notes": ["The bands, and so the gap, were made self-consistent with spin–orbit coupling, with no atom moved.", "The crystal has an inversion, which with time reversal keeps every level twofold, so no band's spins are split.", "Coordinates of k are in the reciprocal axes of the conventional cell.", "The remaining notes are on the crystal's structure and ground state.", "The gap of a halide in r²SCAN+rVV10 is typically 25 to 35% too narrow, by our tests."], "values": {"r²SCAN_gap_without_the_coupling_eV": 2.7, "r²SCAN_gap_with_the_coupling_eV": 2.66, "valence_top_at": "zone-boundary point k = (1, 0, 0)", "conduction_bottom_at": "near k = (0, 0, 0.09)", "valence_spin_splitting_meV": 0, "valence_spin_splitting_coefficient_α_eV_Å": 0, "conduction_spin_splitting_meV": 0, "conduction_spin_splitting_coefficient_α_eV_Å": 0}, "structure": {"cell": {"a": 13.348, "b": 7.095, "c": 4.995, "beta": 99.93}, "sites": [["Hg", "2a", 0, 0, 0], ["Hg", "4f", 0.25, 0.25, 0.5], ["Ge", "2d", 0, 0.5, 0.5], ["Te", "4i", 0.2015, 0, 0.1006], ["F", "4i", 0.401, 0, 0.7053], ["F", "8j", 0.0682, 0.3166, 0.7097]], "relaxed_in": "r²SCAN+rVV10", "starting_structure": "a calculated one from the Alexandria database"}, "ground_state": {"method": "r²SCAN+rVV10", "program": "dft", "energy_above_hull_meV_per_atom": 0, "magnetic_order": "none"}, "notes_on_the_results": {"notes": ["Without the coupling, the valence edge at the zone-boundary point k = (1, 0, 0) has three levels within 673 meV. With it, the second pair of levels there lies 345 meV lower than the first, and the third 814 meV lower. The closest fit to one threefold level has a split-off energy of 404 meV. That doesn't count as a value, since levels so far apart may be unrelated, and fit by chance.", "Without the coupling, the conduction edge isn't a threefold level that lies clear of the other bands, so it gets no split-off energy."]}, "run_times": {"this_property": ["r²SCAN single point, 2 runs (12 atoms): 14 s (48 k-points) and 29 s (192 k-points) on 4 vCPUs (Intel Xeon).", "r²SCAN single point with band energies (12 atoms, 48 k-points, bands at 104 k-points): 13 s on 16 vCPUs (Intel Xeon).", "r²SCAN single point with band energies, 2 runs (12 atoms, 48 k-points): 20 s (bands at 35 k-points) and 24 s (bands at 52 k-points) on 4 vCPUs (Intel Xeon).", "r²SCAN+SOC single point with band energies (12 atoms, 48 k-points, with a search for the band edges over many further k-points): 16 s on 16 vCPUs (Intel Xeon).", "Together these used 14 vCPU-minutes."]}}